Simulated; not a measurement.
{"formula": "La2Ti2O7", "space_group": "Cmc2_1", "property": "Seebeck coefficient against doping and temperature", "of": {"carriers": "electrons"}, "method": {"name": "Boltzmann equation at a constant relaxation time, on HSE06's bands with spin–orbit coupling, as our own script fitted them to its levels and r²SCAN's", "program": "The DFT code and BoltzTraP2 26.3.1", "known_error": "In our only tests with gaps over 1 eV in r²SCAN, on three oxides and TiCoSb, whose gaps reach 2.2 eV, it fell short of all 14 measured coefficients, typically by a third. Our checks add no k-points between the lines that a note describes, so a value can occasionally be off by several times what they show, above all where many bands cross near an edge, as in a supercell."}, "notes": ["Each mass is that of one parabolic band with as many electrons and the same conductivity or Seebeck coefficient.", "While one sign of carrier conducts, the coefficient depends on how the relaxation time changes with energy, and not on its length. The second set of values has scattering in proportion to the density of states, which in doped crystals missed measurements by more, nearly always falling short, and sometimes had the wrong sign.", "Doping only moves the Fermi level in the static crystal's bands, which is crude at 10²¹ per cm³. Phonon drag and polarons are left out, and whether the crystal can be so doped or so heated isn't calculated.", "The remaining notes are on the crystal's structure and ground state.", "A real form can lie above another if it is made at high pressure or temperature. DFT can also misrank two forms, as r²SCAN puts rutile above anatase, and hcp Co above bcc.", "In a wide-gap oxide of Ti, V, Nb, Ta, Mo or W, the gap in r²SCAN is typically 0 to 15% below the measured edge of absorption, by our tests."], "caution": "Some of these results are doubtful; see the notes after them.", "values": {"net_doping_per_cm3": [1e+18, 1e+19, 1e+20, 1e+21], "seebeck_coefficient_microvolt_per_K": {"300 K": [-573, -376, -184, -70], "600 K": [-667, -469, -276, -118], "900 K": [-724, -526, -330, -150]}, "seebeck_coefficient_with_scattering_by_density_of_states_microvolt_per_K": {"300 K": [-542, -344, -156, -5], "600 K": [-614, -416, -221, -67], "900 K": [-671, -473, -277, -116]}, "seebeck_coefficient_by_axis_microvolt_per_K": {"a": {"300 K": [-580, -382, -189, -78], "600 K": [-678, -480, -287, -129], "900 K": [-737, -539, -342, -161]}, "b": {"300 K": [-487, -288, -89, null], "600 K": [-568, -370, null, null], "900 K": [null, null, null, null]}, "c": {"300 K": [-568, -370, -176, -35], "600 K": [-636, -437, -240, -58], "900 K": [-671, -473, -275, -79]}}, "conductivity_over_relaxation_time_1e18_per_ohm_m_s": {"300 K": [0.016, 0.16, 1.5, 12], "600 K": [0.014, 0.14, 1.3, 11], "900 K": [0.012, 0.12, 1.2, 11]}, "conductivity_over_relaxation_time_by_axis_1e18_per_ohm_m_s": {"a": {"300 K": [0.034, 0.34, 3.4, 29], "600 K": [0.032, 0.32, 3.1, 29], "900 K": [0.03, 0.3, 2.9, 28]}, "b": {"300 K": [0.0018, 0.017, 0.12, null], "600 K": [0.00073, 0.0072, null, null], "900 K": [null, null, null, null]}, "c": {"300 K": [0.011, 0.11, 1.1, 6.5], "600 K": [0.0087, 0.087, 0.83, 5.1], "900 K": [0.0063, 0.063, 0.6, 4.0]}}, "fermi_level_above_the_conduction_band_bottom_eV": {"300 K": [-0.11, -0.05, 0.02, 0.17], "600 K": [-0.28, -0.16, -0.03, 0.14], "900 K": [-0.47, -0.29, -0.11, 0.12]}, "conductivity_mass_in_electron_masses": {"300 K": [1.8, 1.8, 1.8, 2.3], "600 K": [2.1, 2.1, 2.1, 2.5], "900 K": [2.3, 2.3, 2.4, 2.6]}, "seebeck_mass_in_electron_masses": {"300 K": [1.9, 1.9, 1.8, 2.4], "600 K": [1.9, 1.9, 1.9, 2.2], "900 K": [2.0, 2.0, 2.0, 2.0]}, "highest_power_factor_over_relaxation_time_1e10_W_per_m_K2_s": {"300 K": 5.9, "600 K": 16, "900 K": 24}, "doping_at_that_power_factor_per_cm3": {"300 K": 1e+21, "600 K": 9e+20, "900 K": 9e+20}, "seebeck_coefficient_at_that_power_factor_microvolt_per_K": {"300 K": -70, "600 K": -126, "900 K": -159}, "with_a_coefficient_of_at_least_100_microvolt_per_K": {"highest_power_factor_over_relaxation_time_1e10_W_per_m_K2_s": {"300 K": 5.3}, "doping_at_that_power_factor_per_cm3": {"300 K": 1e+20}, "seebeck_coefficient_at_that_power_factor_microvolt_per_K": {"300 K": -157}}, "gap_of_these_bands_eV": 4.44}, "structure": {"cell": {"a": 3.908, "b": 25.593, "c": 5.582}, "sites": [["La", "4a", 0, 0.0525, 0], ["La", "4a", 0, 0.2022, 0.417], ["Ti", "4a", 0, 0.337, 0.4581], ["Ti", "4a", 0, 0.4392, 0.9973], ["O", "4a", 0, 0.0497, 0.5272], ["O", "4a", 0, 0.1535, 1], ["O", "4a", 0, 0.2805, 0.6734], ["O", "4a", 0, 0.2976, 0.1935], ["O", "4a", 0, 0.383, 0.8091], ["O", "4a", 0, 0.4077, 0.3168], ["O", "4a", 0, 0.4889, 0.7371]], "relaxed_in": "r²SCAN", "starting_structure": "a calculated one from the Materials Project"}, "ground_state": {"method": "r²SCAN", "program": "dft", "energy_above_hull_meV_per_atom": 7, "magnetic_order": "none"}, "notes_on_the_results": {"notes": ["The bands are r²SCAN's, corrected by a fit to HSE06's own levels at 36 k-points. Near the edges the fit misses a point that is left out of it by about 4 meV, on average.", "The bands have a gap of 4.44 eV, against a gap of 3.29 eV in r²SCAN with spin–orbit coupling. HSE06 places f bands only roughly, so these results would be unreliable if the narrow f bands of La lay near a band edge, which this calculation doesn't tell.", "The sums count the calculated bands' states within 1.2 eV of the band edges, with BoltzTraP2's limit on the Fermi function's argument (fd._FD_XMAX) set to 60. For the second set, our script finds the mean squared velocity at each energy in bins of 0.005 meV, on up to eight randomly shifted k-meshes.", "BoltzTraP2 interpolated the bands from 486 k-points that symmetry leaves distinct, and misses further points near the edges by about 1 meV. The crystal's lattice planes lie up to 12.8 Å apart, so each k-point near a band edge was put on a line of 16 across the zone, at right angles to those planes. As a check, the sums were repeated with lines of half as many, and with a Fourier series that is smoother from one line to the next, each time with other random shifts. That changes the given tables of Seebeck coefficients and conductivities by 4% or less, with a coefficient's size taken as at least 86 μV/K and at most 500. The values along an axis are null wherever it conducts under 2% as well as the best, since the fit's errors of a few meV can exceed the bands' own dispersion along it.", "The values without an axis are for grains of all orientations side by side. It can conduct under 5% as well along b as it does at best, so the coefficient there is of little use.", "The highest power factor is sought among the dopings of 10¹⁷ to 10²¹ per cm³ that give the coefficient the carriers' own sign, and leave the Fermi level within 0.5 eV of the gap. At 300 K it is still rising at one of those limits. At 300 K its coefficient is under 100 μV/K in size, so the carriers' own conduction of heat would leave a poor thermoelectric.", "The remaining notes are on the crystal's structure and ground state.", "The crystal lies 7 meV per atom above another structure of this formula, a measured one (COD 1001022) in space group P2_1."]}, "run_times": {"this_property": ["r²SCAN+SOC single point with band energies, 10 runs (22 atoms, 40 k-points): from 28 s (bands at 8 k-points) to 3.3 min (bands at 76 k-points) on 16 vCPUs, summing to 15 min.", "Gaussian-process model of a hybrid's correction to the bands, 3 runs: 2 s each on 4 vCPUs (AMD EPYC), summing to 6 s.", "HSE06+SOC single point with band energies, 3 runs (22 atoms, 15 k-points, light settings): from 2.9 min (bands at 9 k-points) to 3.1 min (bands at 12 k-points) on 32 vCPUs (AMD EPYC), summing to 8.9 min.", "BoltzTraP2, band interpolation and Boltzmann transport, 3 runs (22 atoms, 46 bands): from 57 s (272 irreducible k-points) to 96 s (486 irreducible k-points) on 4 vCPUs (AMD EPYC), summing to 3.8 min.", "Together these used 8.9 vCPU-hours."]}}